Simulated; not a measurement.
{"formula": "PdF3", "space_group": "R-3c", "property": "Raman spectrum", "method": {"name": "harmonic modes at Γ, from force constants by displacements in r²SCAN", "program": "The DFT code, with our own scripts for the modes and their symmetries", "known_error": "In our tests on 8 metals, half of 23 measured Raman lines were met within 2.1%, but three were 13 to 15% off; none of those crystals had an imaginary mode at Γ."}, "notes": ["Only a few kinds of bond are examined in naming a mode's motion, so it may also stretch others.", "The lines' areas aren't calculated.", "Scattering by magnons is left out.", "A negative frequency is an imaginary one.", "The k-points can move a metal's low modes far: in our tests a denser mesh raised one by half in one metal, and made a large imaginary one real in another.", "The remaining notes are on the crystal's structure and ground state.", "A real form can lie above another if it is made at high pressure or temperature. DFT can also misrank two forms, as r²SCAN puts rutile above anatase, and hcp Co above bcc.", "Without a U, r²SCAN can turn an insulating oxide or halide with moments into a metal.", "r²SCAN can give a metal moments that are too large, or that the real one lacks, and can choose the wrong order."], "caution": "Some of these results are doubtful; see the notes after them.", "structure": {"cell": {"a": 5.033, "c": 14.111}, "sites": [["Pd", "6b", 0, 0, 0], ["F", "18e", 0.3509, 0, 0.25]], "relaxed_in": "r²SCAN", "starting_structure": "a calculated one from the Materials Project"}, "values": {"lines_allowed_by_symmetry": 4, "strongest_line_cm-1": null, "strongest_line_percent_of_area": null, "strongest_line_efficiency_1e-9_per_cm_per_sr": null, "total_efficiency_1e-9_per_cm_per_sr": null, "lines": [{"frequency_cm-1": -197, "symmetry": "Eg", "kinetic_energy_and_motion": "F 100%; stretches Pd–F"}, {"frequency_cm-1": 136, "symmetry": "Eg", "kinetic_energy_and_motion": "F 100%"}, {"frequency_cm-1": 266, "symmetry": "A1g", "kinetic_energy_and_motion": "F 100%"}, {"frequency_cm-1": 282, "symmetry": "Eg", "kinetic_energy_and_motion": "F 100%"}], "optical_modes_by_where_symmetry_allows_them": {"Raman": "A1g + 3Eg", "infrared": "2A2u + 4Eu", "neither Raman nor infrared": "2A1u + 2A2g"}}, "ground_state": {"method": "r²SCAN", "program": "dft", "energy_above_hull_meV_per_atom": 20, "magnetic_order": "ferromagnetic"}, "notes_on_the_results": {"notes": ["In frozen waves, with the same functional and other k-points, the mode nearest to the one at 197i cm⁻¹ lies at 111i, so that frequency is doubtful.", "In r²SCAN the crystal has no gap, so any laser would be in resonance.", "An imaginary frequency means that in r²SCAN the crystal would distort along that vibration. Moving the atoms along the vibration at 531i cm⁻¹ would lower the space group to R-3.", "An imaginary mode, A2g at 531i cm⁻¹, isn't Raman-active, and so isn't among the lines.", "Its harmonic spectrum, by frozen waves, has a mode of 493i cm⁻¹ at Γ, so the crystal may distort at 0 K, and all of this is for the undistorted structure. r²SCAN can invent an imaginary mode in a magnetic metal: in our test it gave a stable ferromagnet (hcp Co) a large one, in two programs.", "The remaining notes are on the crystal's structure and ground state.", "The crystal lies 20 meV per atom above another structure of this formula, one from our own calculations in space group R-3.", "The gap depends on the magnetic order: on the k-points of the final runs in r²SCAN, an order with opposed spins at +9.2 meV per Pd has a gap of about 0.5 eV, where the given order has none.", "The Pd ions lie on a symmetry axis and, by a rough count from the net moment, may have their d level partly filled, and no run started from a Jahn–Teller distortion that alternates from ion to ion. So r²SCAN could have missed a gap that needs such a distortion, or an order of the orbitals or charges."]}, "run_times": {"this_property": ["r²SCAN finite-difference Γ-point phonons with their ground state (8 atoms, 1,024 k-points, spin-polarised): 4.0 min on 16 vCPUs (AMD EPYC)."]}}